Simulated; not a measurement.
{"formula": "Ag2InGaSe4", "space_group": "I-4", "property": "point defect", "of": {"defect": "Si on Ga's site"}, "method": {"name": "HSE06 supercell at one k-point, with the atoms held where r²SCAN+rVV10 left them after a search in PBEsol, and corrected for its size", "program": "VASP 6.6.1, with our DFT code for the band gap and the permittivities, and pydefect 0.10.1 for the correction"}, "notes": ["Charges from +1 to −1 were calculated, in a supercell of 48 atoms whose images lie 11.1 Å apart. There, at one mean-value k-point, away from Γ, VASP relaxed nine defect structures with PBEsol, and then, with r²SCAN+rVV10, the best at each charge that the defect held. A relaxation stops, often at its first step in the second functional, once it is predicted to gain under 4 meV more in the first or 8 meV in the second, and that gain is counted. One that runs out of steps may have up to 50 meV left. The size correction (after Kumagai and Oba) uses a static permittivity of 10.7 to 11.0 by axis.", "Only the nearest neighbours are listed, so longer bonds may be left out.", "A shallow level's depth isn't the hybrid's own, since the model takes its mass and permittivity from the study in r²SCAN.", "The remaining notes are on the crystal's structure and ground state.", "r²SCAN+rVV10 puts Cu's and Ag's filled d levels too high, so such a compound's gap is typically 0.6 to 1.1 eV too narrow, and can close."], "caution": "Some of these results are doubtful; see the notes after them.", "values": {"host_band_gap_eV": 1.18, "stable_charges": [1, 0], "transition_levels": [{"charges": "+1/0", "above_valence_band_eV": 1.17, "below_conduction_band_eV": 0.01, "kind": "shallow donor"}]}, "structure": {"cell": {"a": 6.048, "c": 11.377}, "sites": [["Ag", "2a", 0, 0, 0], ["Ag", "2c", 0, 0.5, 0.25], ["In", "2b", 0, 0, 0.5], ["Ga", "2d", 0, 0.5, 0.75], ["Se", "8g", 0.2316, 0.2643, 0.6312]], "relaxed_in": "r²SCAN+rVV10", "starting_structure": "a calculated one from the Materials Project"}, "ground_state": {"method": "r²SCAN+rVV10", "program": "our DFT code", "energy_above_hull_meV_per_atom": 1, "magnetic_order": "none"}, "notes_on_the_results": {"notes": ["VASP then ran HSE06 on two of the defect's structures and on the perfect cell, with the atoms held. Those are the states that were stable in r²SCAN or might become so, and the hybrid hasn't tested any other charge. The valence-band top is the perfect cell's highest level, moved by r²SCAN's step from its k-point to the true top, and the gap of 1.2 eV is HSE06's by our DFT code.", "As the Fermi level rises through the gap, the defect's charge goes from +1 to 0. (+1/0) is shallow: no deeper state of its electron was found, and a hydrogen-like model with a calculated band mass of 0.1 free-electron masses binds it by roughly 0.012 eV. No negative state was found to be stable in the gap.", "Counting from the valence-band top, the study from r²SCAN+rVV10's energies, in the same gap, has (+1/0) shallow, about 0.012 eV from the conduction-band bottom by a hydrogen-like model.", "At a charge of +1, it has 4 Se at 2.30 Å, where Ga had 4 Se at 2.41 Å.", "In HSE06 some of the charge is in a band at a charge of 0, so that state is left out.", "At a charge of −1 the extra electrons spread widely from each of the search's usual starting structures that settled in PBEsol, whose conduction band lies too low. So three distorted starting structures were relaxed again at a k-point where that band lies 0.52 eV higher. The lowest structure that kept those electrons localised was relaxed in r²SCAN+rVV10 at the usual k-point, and kept them there too.", "These further numbers aren't settled. A state at a charge of 0 isn't counted, since some of the charge is in a band. If it is counted, then by HSE06's own states, at +1 and 0, (+1/0) lies 0.71 eV inside the conduction band. The energy of so spread an electron depends on the cell. At its one k-point, the perfect crystal's lowest empty level lies 1.06 eV above the conduction-band bottom, and the electron gains up to 0.10 eV by exchange with itself."], "on_the_method": {"known_error": "Twenty donors' levels were 0.13 eV from measured ones on average, but the eight deeper than 0.1 eV were 0.3 off and the worst 1.2."}}, "run_times": {"this_property": ["Our DFT code, r²SCAN single point, 2 runs (8 atoms): 7 s (4×4×4 k-mesh) and 19 s (200 k-points) on 4 vCPUs (AMD EPYC).", "Our DFT code, r²SCAN single point with band energies, 2 runs (8 atoms, 5×5×5 k-mesh): 12 s (bands at 3 k-points) and 23 s (bands at 97 k-points) on 4 vCPUs (AMD EPYC).", "Our DFT code, HSE06 single point (8 atoms, 75 k-points): 30 s on 16 vCPUs (AMD EPYC).", "Our DFT code, r²SCAN single point with band energies (8 atoms, 5×5×5 k-mesh, bands at 4 k-points): 10 s on 4 vCPUs (AMD EPYC).", "Our DFT code, r²SCAN DFPT Γ-point phonons, permittivity and Born charges with their ground state (8 atoms, 200 k-points, further k-points of its own for the field's response): 5.1 min on 4 vCPUs (Intel Xeon 6975P-C).", "pydefect, finite-size charge corrections, 11 runs: 1 to 4 s each on 4 vCPUs, summing to 27 s.", "Its runs, timed or not, include those on the perfect crystal, and the semilocal search for the defect's structures."]}}